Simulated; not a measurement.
{"formula": "TlS", "space_group": "I4/mcm", "property": "an insulator's gap by GW with its levels iterated, and r²SCAN's screening held", "method": {"name": "evGW₀, starting from the crystal as relaxed in r²SCAN+rVV10", "program": "VASP 6.6.1; our DFT code", "as_run": ["evGW₀, by VASP on top of our DFT code's G₀W₀, on the structure that r²SCAN+rVV10 relaxed in our DFT code, without spin–orbit coupling or phonons. The levels in G are iterated, while the orbitals and the screening stay r²SCAN's."], "by_quantity": ["band gap, least direct gap: evGW₀"], "in_general": "The quasiparticle levels are put back into the Green's function until they reproduce themselves, while the orbitals and the screening stay r²SCAN's. That suits s and p semiconductors, and fails where r²SCAN's bands are poor. Spin–orbit coupling and phonons are left out. On nine simple solids it missed measured gaps, with phonons' effect removed, by 0.1 eV on average and 0.4 at worst. Our DFT code calculates the first step and VASP the further cycles. Our own scripts extrapolate the first step in plane waves and k-points, add the cycles' change, and interpolate onto denser bands."}, "notes": ["evGW₀, by VASP on top of our DFT code's G₀W₀, on the structure that r²SCAN+rVV10 relaxed in our DFT code, without spin–orbit coupling or phonons. The levels in G are iterated, while the orbitals and the screening stay r²SCAN's.", "Spin–orbit coupling on Tl can narrow the gap by tenths of an eV or more where its p or d states form a band edge, above all a degenerate one."], "structure": {"cell": {"a": 7.761, "c": 6.855}, "sites": [["Tl", "4a", 0, 0, 0.25], ["Tl", "4b", 0, 0.5, 0.25], ["S", "8h", 0.1745, 0.6745, 0]], "relaxed_in": "r²SCAN+rVV10", "starting_structure": "a measured one from the Crystallography Open Database"}, "values": {"band_gap_by_evGW₀_in_eV": 1.47, "least_direct_gap_by_evGW₀_in_eV": 1.9}, "notes_on_the_results": {"notes": ["Band gap by evGW₀: 1.47 eV, indirect, from the zone-boundary point k = (1, 0, 0) to a point near k = (0.5, 0.5, 0.26). The least direct gap is 1.90 eV, at the zone-boundary point k = (1, 0, 0). Here k is in the reciprocal axes of the conventional cell.", "Between the two edge states r²SCAN gives a gap of 0.62 eV, one step of GW from it gives 1.34 and evGW₀ gives 1.47.", "One step keeps only the share Z of the correction, 0.76 at the top and 0.78 at the bottom, and iterating the levels restores part of the rest.", "Convergence: the first step is our DFT code's, extrapolated in its k-mesh and basis, with a remainder that is fitted to higher cutoffs in small cells. What the cycles add to it is VASP's, on 16 k-points with the screening cut off at 100 eV. The numerical error is about ±0.10 eV, its largest part from the first step's extrapolations."], "on_the_method": {"caveats": ["The numerical error is about ±0.10 eV, its largest part from the first step's extrapolations."], "uncertainty_of_the_calculation": {"band gap": "0.1 eV"}}}, "run_times": {"this_calculation": ["Our DFT code, G₀W₀@r²SCAN quasiparticle energies with their ground state, 5 runs (8 atoms): from 47 s (4 k-points, 507 bands, 100 eV screening cutoff) to 14 min (4 k-points, 2,019 bands, 260 eV screening cutoff) on 4 vCPUs (Intel Xeon), summing to 26 min.", "Our DFT code, G₀W₀@r²SCAN quasiparticle energies with their ground state (8 atoms, 4×4×4 k-mesh, 507 bands, 100 eV screening cutoff): 79 s on 16 vCPUs (AMD EPYC).", "Our DFT code, r²SCAN+rVV10 single point with band energies (8 atoms, 5×5×5 k-mesh, bands at 8 k-points): 14 s on 4 vCPUs (Intel Xeon)."]}}